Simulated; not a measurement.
{"what": "Modifying a surface, as before an etch: Cl replaced by F, on Si(100)-(2×1), with one Cl on each dimer atom", "coverage": "2 exchanges in the cell, which is 1.7 per nm², or 1/4 for each (1×1) cell of the unreconstructed face", "series": "The coverage changes, through 1, 2, 4, 6 and 8 in the cell.", "method": "Plane-wave PAW DFT in our DFT code, with a smooth cutoff centred on 570 eV, a Γ-centred 3×3 mesh, a dipole correction, and Gaussian smearing of 0.02 eV, extrapolated to zero. Slabs and gases were relaxed in r²SCAN+rVV10. RPBE, rev-vdW-DF2 and HSE06 are single points on the r²SCAN+rVV10 structures and lattice, and of those only rev-vdW-DF2 has dispersion. The cell keeps the untreated lattice, so a modified layer can be strained. Energies have no zero-point, thermal or spin–orbit terms, and none is a barrier. Each slab's energy had a search for lower electronic states, spin-polarised ones included (a lighter one in HSE06). Each gas is the lowest of a few shapes, in each functional's own lowest spin, which needn't be the measured ground state.", "starting_surface": "Cl₈H₁₆Si₅₆, over 118.2 Å². The slab was cut from the bulk crystal, with 7 atomic layers and an H-capped back. The lowest 2 layers and their H are held.", "search": "Basin hopping with short anneals, on the learned potentials PET-MAD-XS and PET-MAD-S (1.6), which have no spin, tried 4,982 structures, with the added atoms on the surface, in its bonds and beneath it. The lowest structures on like materials were also tried here, first on a learned potential. The surface's own atoms could move, but none was added or lost beyond the exchange, which fixes only the net composition. A structure didn't count if a molecule had come off, if two like added atoms had bonded, if one lay among the held atoms, or if it stood over 6 Å above the starting top. DFT calculated 2 of them and relaxed 2, with PET-MAD-S choosing the optimiser's steps. The lowest in this cell needn't be the real surface's form, nor one that it can reach.", "known_errors": "This kind's check against measurements passed for structures, and missed for energies and levels. In r²SCAN+rVV10, 25 bond lengths of adatoms on metals, Si and Ge were off by a mean 1.3% (0.03 Å), and the commonest site was right in all 30 layers, though for I on Ni(100) the lowest structure was a rebuilt one, and not the measured overlayer. It overbound H, O, Cl and I on metals by a mean 12% of the bond to the free atom (0.41 eV in 14 cases, against a mark of 8%), and by 28% in the four with a halogen. On those 14, rev-vdW-DF2 erred by 12% and RPBE by 5%. They take the lowest calculated coverage, which can be below the measured one. In r²SCAN+rVV10, eight changes of a work function, ionisation energy or electron affinity were off by a mean 38% (0.51 eV, against a mark of 25%), and 11 of 12 measured signs were right. The largest error was 87% (2.6 eV), for O on diamond, where the search found a rebuilt layer that the real surface needn't have. No binding energy was checked on a semiconductor. Against nine measured enthalpies of reactions among main-group gases, the bare electronic energies were off by a mean 2% (0.16 eV) in r²SCAN+rVV10, 8% in RPBE, 5% in rev-vdW-DF2 and 2% in HSE06. Against four of tungsten's fluorides, which also lack spin–orbit coupling, r²SCAN+rVV10 overbound by a mean 7% (0.9 eV). Removal energies haven't been checked against measurements, and aren't etch rates. They can jump by several eV between coverages, with how well the hole heals. Of about 1,600 whose remaining atoms another calculation also reached, a fifth were over 10% lower with the rest in its lowest known form. RPBE's removal energies can be far below the others'. In one test each on Si, TiN and HfO₂, relaxing the slabs in RPBE at its own volume raised them by 1, 5 and 19% (up to 0.65 eV), which closed under a fifth of that difference. A second search, twice as hard and from another seed, ended over 0.05 eV a cell above or below the first in 3 of 78 plain overlayers, and in 33 of 76 rebuilt layers. Those 33 differed by a median 3% of the mean reaction energy (0.04 eV), and four by over 10%. On the same structures and one k-point, VASP differed from our DFT code by a mean 0.7% in both 173 reaction energies (0.01 eV) and 100 removal energies (0.03 eV).", "lowest_structure_in_r²SCAN+rVV10": "The added atoms lie on the surface, and break none of its back bonds.", "reaction_energies_eV (negative is downhill)": [{"reaction": "Cl(surface) + HF(g) → F(surface) + HCl(g)", "mean_from_the_starting_surface": {"r²SCAN+rVV10": -0.18, "RPBE": -0.27, "rev-vdW-DF2": -0.13, "HSE06": -0.21}, "methods_on_its_sign": "they agree", "mean_from_1_to_2_in_the_cell": {"r²SCAN+rVV10": -0.18, "RPBE": -0.27, "rev-vdW-DF2": -0.13, "HSE06": -0.21}}, {"reaction": "Cl(surface) + 1/2 F₂(g) → F(surface) + 1/2 Cl₂(g)", "mean_from_the_starting_surface": {"r²SCAN+rVV10": -2.03, "RPBE": -2.07, "rev-vdW-DF2": -1.98, "HSE06": -2.13}, "methods_on_its_sign": "they agree"}], "taking_off_an_atom": {"about": "The energy to take one atom of the surface into the gas, alone or with ligands from within 5 Å. PET-MAD-S ranked up to 12 unlike atoms that have enough within that reach, mostly with only their own and the nearest others, and DFT relaxed what the easiest of those left behind. That had no further search, so each value is an upper bound on its reaction's energy in this cell. A lone atom was taken from a modified site. Bonds and moves are net changes, since a like atom can drop into the hole. Only these products were tried.", "from_this_surface": [{"leaves_as": "SiF(g)", "its_unpaired_electrons_in_r²SCAN+rVV10": 1, "energy_eV": {"r²SCAN+rVV10": 6.16, "RPBE": 5.13, "rev-vdW-DF2": 5.67, "HSE06": 5.93}, "methods_on_the_sign": "they agree", "bonds_cut": {"Si–Si": 3}, "its_ligands": "It had 1 of its 1 ligand already.", "atoms_tried": 4, "largest_move_of_the_rest_Å": 1.37}, {"leaves_as": "SiF₂(g)", "its_unpaired_electrons_in_r²SCAN+rVV10": 0, "energy_eV": {"r²SCAN+rVV10": 5.13, "RPBE": 4.11, "rev-vdW-DF2": 4.32, "HSE06": 4.87}, "methods_on_the_sign": "they agree", "bonds_cut": {"Si–Si": 3, "Si–Cl": 1, "Si–F": 2}, "net_bonds_gained_by_the_rest": {"Si–Cl": 1}, "its_ligands": "It had none of its 2 ligands, and took 2 from other atoms.", "atoms_tried": 3, "largest_move_of_the_rest_Å": 2.02, "with_the_rest_in_its_lowest_known_form": {"about": "Another calculation reached a lower structure of the remaining atoms, from another starting surface on the same held atoms. Getting there from this one may take several hops, which weren't calculated.", "energy_eV": {"r²SCAN+rVV10": 4.97, "RPBE": 4.07, "rev-vdW-DF2": 4.25, "HSE06": 4.89}}}], "from_the_starting_surface": [{"leaves_as": "SiCl(g)", "its_unpaired_electrons_in_r²SCAN+rVV10": 1, "energy_eV": {"r²SCAN+rVV10": 6.22, "RPBE": 5.05, "rev-vdW-DF2": 5.74, "HSE06": 6.0}, "methods_on_the_sign": "they agree", "bonds_cut": {"Si–Si": 3}, "its_ligands": "It had 1 of its 1 ligand already.", "atoms_tried": 2, "largest_move_of_the_rest_Å": 0.6, "with_the_rest_in_its_lowest_known_form": {"about": "Another calculation reached a lower structure of the remaining atoms, from another starting surface on the same held atoms. Getting there from this one may take several hops, which weren't calculated.", "energy_eV": {"r²SCAN+rVV10": 6.12, "RPBE": 5.23, "rev-vdW-DF2": 5.67, "HSE06": 6.02}}}]}, "the_modified_layer": {"about": "All in r²SCAN+rVV10, as means over each group. For the surface's own atoms, two numbers are the values before and after the modification. Bonds are judged by distance. A back bond joins two of the starting surface's atoms, other than H and terminal groups, and counts as broken once it's 25% longer or another atom has gone into it. ICOHP (more negative for a stronger covalent bond, and not a bond energy) and the bond order ICOBI come from our DFT code's own, still provisional projection, and compare only between bonds of the same elements. Bader's charges are left out where their basins are in doubt. Löwdin's depend on the projection, and show only trends.", "added_atoms": [{"atoms": "2 F, bonded to 1 Si", "height_over_those_Å": 1.5, "Bader_charge_e": -0.87, "Löwdin_charge_e": -0.46, "F–Si": {"length_Å": 1.602, "ICOHP_eV": -8.15, "ICOBI": 0.67}}], "lowest_and_highest_added_atom_over_the_starting_top_Å": [-0.44, -0.44], "mean_distance_to_the_nearest_like_added_atom_Å": {"F": 5.21}, "the_surface's_atoms": [{"atoms": "2 Si, bonded to 1 F of the added atoms", "rise_Å": 0.0, "Bader_charge_e": [0.74, 0.9], "change_of_Löwdin_charge_e": 0.34, "back_bonds_an_atom": {"before": 3.0, "kept": 3.0}, "kept_back_bonds": {"to": "Si", "length_Å": [2.377, 2.376], "ICOHP_eV": [-5.29, -5.44], "ICOBI": [0.875, 0.876]}}], "broken_back_bonds_in_the_cell": 0}, "levels_eV": {"about": "The edges are the highest filled and lowest empty levels on the mesh, from the vacuum over the top face. The whole slab's are often states of its untreated back, so the upper half's take only levels with a third or more of their weight above about the starting slab's middle, and can jump by 1 eV or more as a level crosses that share. They are a thin slab's, which may be surface states, and aren't the bulk's ionisation energy or electron affinity.", "edges": {"r²SCAN+rVV10": {"before": {"whole_slab": [-6.19, -4.91], "upper_half": [-6.19, -4.91]}, "after": {"whole_slab": [-6.3, -5.02], "upper_half": [-6.3, -5.02]}}, "HSE06": {"before": {"whole_slab": [-6.52, -4.8], "upper_half": [-6.52, -4.8]}, "after": {"whole_slab": [-6.64, -4.92], "upper_half": [-6.64, -4.92]}}}, "rise_of_the_vacuum_level_over_the_held_atoms'_potential": {"r²SCAN+rVV10": 0.11, "RPBE": 0.11, "rev-vdW-DF2": 0.11, "HSE06": 0.12}}, "other_structures": {"others_that_r²SCAN+rVV10_relaxed_to_within_0.01_to_0.2_eV_a_cell": 0, "some_with_other_sites_or_bonds (which needn't be the next lowest)": [{"r²SCAN+rVV10_energy_above_this_one_eV_a_cell": 0.53, "added_atoms": "2 F bonded to 1 Si. Broken bonds of the surface's own: 2. New ones: 2."}]}, "structure": {"about": "Relaxed in r²SCAN+rVV10, in Cartesian Å, and without its 56 deepest atoms.", "cell": [[10.872, 0.0, 0.0], [0.0, 10.872, 0.0], [0.0, 0.0, 30.0]], "added": ["F 5.55 8.04 12.44", "F 10.76 8.27 12.44"], "others": ["Cl 8.14 10.82 12.88", "Cl 8.16 5.49 12.88", "Cl 0.02 2.70 12.88", "Cl 5.42 2.73 12.88", "Cl 2.72 5.49 12.85", "Cl 2.72 10.81 12.85", "Si 0.51 2.21 10.94", "Si 4.93 3.23 10.94", "Si 8.66 10.36 10.94", "Si 7.65 5.94 10.94", "Si 5.94 7.65 10.93", "Si 10.37 8.66 10.93", "Si 3.22 4.94 10.93", "Si 2.22 0.49 10.93", "Si 9.58 1.29 9.73", "Si 6.73 4.14 9.73", "Si 1.42 4.01 9.73", "Si 4.01 1.43 9.73", "Si 6.86 9.45 9.73", "Si 9.45 6.85 9.72", "Si 4.14 6.73 9.72", "Si 1.29 9.57 9.72"]}, "beyond_DFT": {"method": "The RPA is exact exchange and the random-phase approximation's correlation on PBEsol's orbitals, in our DFT code, as single points without spin on the r²SCAN+rVV10 structures, and rSE adds renormalised single excitations. The slabs have one shifted k-point, or 2×2 where that needed a large correction, and 10 Å or more of vacuum, and the response a cutoff of 200 eV, with our DFT code's own corrections for the mesh and that cutoff. A 2×2 mesh moved three such energies by at most 2%, and six with large corrections by 1 to 22% (about 0.02 eV at most). 400 eV moved three on Si(100) by about 1%. These values haven't been checked against measurements.", "k_mesh": "1×1", "reaction": "Cl(surface) + HF(g) → F(surface) + HCl(g)", "mean_from_the_starting_surface_eV": {"RPA": -0.14, "RPA+rSE": -0.24}}, "second_code": {"method": "r²SCAN+rVV10 single points on the same structures, in our DFT code and in VASP (600 eV), in eV. Both use one k-point, so they compare the codes and aren't converged values.", "Cl(surface) + HF(g) → F(surface) + HCl(g)": {"our DFT code": -0.18, "VASP": -0.17}, "taking off SiF₂(g)": {"our DFT code": 5.27, "VASP": 5.29}}, "run_times": ["r²SCAN+rVV10 relaxation of the starting surface in our DFT code, with other functionals' single points (80 atoms): 514 s on 16 vCPUs (AMD EPYC).", "r²SCAN+rVV10 relaxations of a gas in our DFT code, with other functionals' single points, 7 runs (2 to 3 atoms): 93 to 1,851 s each on 8 vCPUs (AMD EPYC).", "relaxations with the treatment undone, on the learned potential PET-MAD-S (1.6): 135 s on 16 vCPUs (Intel Xeon).", "r²SCAN+rVV10 relaxations of the surfaces that products leave behind, in our DFT code, with other functionals' single points, 4 runs (77 to 78 atoms): 1,267 to 2,832 s each on 16 vCPUs (AMD EPYC, Intel Xeon).", "HSE06 single points in our DFT code, from r²SCAN+rVV10's states, 2 runs (80 atoms): 56 to 67 s each on one H200.", "basin hopping on the learned potentials PET-MAD-XS and PET-MAD-S (1.6), 2 runs (80 atoms): 655 to 685 s each on 16 vCPUs (AMD EPYC, Intel Xeon).", "r²SCAN+rVV10 relaxations of a coverage's candidates in our DFT code, with other functionals' single points (80 atoms): 834 s on 16 vCPUs (AMD EPYC).", "relaxations with a learned potential, and not DFT (80 atoms): 1 s on one shared H100.", "HSE06 single points in our DFT code, from r²SCAN+rVV10's states (78 atoms): 35 s on one H100.", "single point with r²SCAN+rVV10 in our DFT code, 3 runs (77 to 80 atoms): 52 to 62 s each on 16 vCPUs (AMD EPYC, Intel Xeon).", "the RPA on PBEsol's orbitals, in our DFT code, 3 runs (2 to 80 atoms): 10 to 39 s each on one H200.", "the RPA on PBEsol's orbitals, in our DFT code (2 atoms): 12 s on one H100."]}